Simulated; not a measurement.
{"material": "amorphous Si₅₉Na₃₃B₈ oxide", "nominal_atomic_percent": {"B": 3.25, "Na": 13.39, "O": 59.43, "Si": 23.94}, "how_its_cells_were_made": "The learned potential PET-MAD-S 1.6 cooled 6 melts of about 99 atoms (starting temperature 4100 to 4300 K) at 110 to 120 K/ps, with its pressure corrected to DFT's, to 45% of their starting temperature, and then to 300 K in a few ps. VASP, in r²SCAN+rVV10 without spin, then relaxed each glass's atoms and volume at 0 K. Springs kept the hot anions from pairing. So fast a quench leaves more disorder than a real glass has, and the composition may really crystallise or unmix.", "cell": "Number 4 of 6. One cell's values scatter about the glass's.", "atoms_in_the_cell": {"B": 4, "Na": 14, "O": 61, "Si": 24}, "structure": {"method": "A learned potential's quench, last relaxed in r²SCAN+rVV10 by our DFT code.", "cubic_cell_side_angstrom": 11.496, "positions_angstrom": {"B": [[2.07, 2.12, 7.94], [4.21, 7.38, 3.3], [10.64, 8.1, 4.92], [3.91, 10.5, 0.51]], "Na": [[6.81, 2.0, 4.06], [7.5, 6.34, 5.6], [7.94, 9.55, 2.95], [3.54, 7.79, 10.62], [9.08, 3.89, 4.09], [0.23, 5.79, 5.41], [4.05, 2.34, 1.51], [10.63, 1.73, 1.75], [1.81, 8.86, 3.34], [5.2, 9.61, 5.28], [6.8, 6.77, 9.04], [9.36, 3.67, 7.4], [10.14, 8.59, 0.11], [0.74, 7.34, 8.91]], "O": [[1.2, 5.75, 1.86], [7.44, 9.43, 5.21], [0.56, 11.03, 10.41], [8.53, 8.12, 7.29], [8.37, 5.62, 7.74], [10.14, 9.26, 5.48], [2.29, 11.23, 3.53], [7.06, 4.08, 5.35], [1.35, 1.58, 1.81], [10.76, 3.35, 5.57], [11.1, 3.84, 0.86], [3.04, 9.99, 11.04], [1.27, 4.08, 10.31], [9.58, 7.09, 4.7], [6.04, 4.77, 10.13], [3.9, 8.4, 4.03], [1.75, 3.96, 4.95], [9.48, 8.1, 2.19], [6.47, 11.47, 10.17], [5.75, 2.33, 9.25], [11.14, 1.99, 10.55], [8.61, 2.34, 2.57], [5.47, 4.35, 7.58], [10.89, 6.67, 7.25], [5.32, 6.53, 3.51], [10.64, 0.67, 8.4], [10.17, 4.4, 9.94], [8.83, 10.68, 7.15], [6.49, 7.92, 1.68], [2.6, 6.26, 9.42], [3.42, 2.14, 4.0], [7.95, 1.21, 8.39], [8.99, 10.82, 9.88], [10.26, 5.51, 2.74], [4.36, 4.3, 5.22], [9.63, 7.09, 9.51], [1.17, 2.97, 7.38], [3.49, 0.09, 1.23], [1.7, 1.29, 8.95], [8.27, 0.74, 0.53], [7.6, 9.68, 0.27], [8.16, 5.72, 11.17], [5.09, 9.92, 0.8], [0.87, 8.48, 10.89], [3.35, 2.03, 7.44], [3.73, 0.17, 5.68], [3.27, 4.41, 2.79], [6.11, 1.7, 1.94], [7.84, 6.14, 3.11], [7.51, 3.21, 0.23], [3.68, 3.81, 9.55], [5.41, 0.22, 7.77], [3.43, 7.0, 2.15], [3.2, 5.09, 0.27], [6.14, 5.28, 1.26], [10.67, 6.27, 0.21], [1.2, 10.34, 1.35], [1.28, 1.4, 5.34], [0.35, 7.84, 4.51], [5.79, 7.98, 10.56], [5.54, 2.12, 6.07]], "Si": [[11.33, 3.57, 10.76], [6.19, 8.79, 0.33], [9.33, 6.85, 3.1], [1.39, 9.9, 11.25], [11.2, 5.36, 1.45], [5.21, 3.83, 9.09], [2.8, 5.57, 1.75], [1.99, 0.17, 1.94], [4.49, 1.12, 6.78], [9.14, 0.05, 8.43], [6.95, 4.68, 11.48], [9.43, 6.81, 7.82], [7.56, 2.02, 1.41], [6.41, 0.93, 8.87], [8.68, 9.35, 6.21], [0.27, 0.86, 9.57], [9.63, 5.84, 10.51], [7.82, 11.09, 11.0], [2.63, 0.85, 4.63], [2.66, 4.92, 10.2], [5.68, 3.79, 6.05], [6.44, 6.45, 2.36], [0.75, 2.91, 5.78], [3.2, 3.74, 4.26]]}}, "density": {"method": "The volume that VASP's r²SCAN+rVV10 gave after the learned potential's quench.", "known_error": "It was 4% from the measured density (root mean square) in 45 oxide glasses and dense films.", "g_per_cm3": 2.2}, "thermal_conductivity": {"method": "Calculated by the harmonic theory of Allen and Feldman, in r²SCAN+rVV10 without spin, by our plane-wave PAW DFT code. That relaxed the cell's atoms again at its volume, to 0.003 eV/Å, and found its force constants by perturbation theory, at 500 eV and Γ. They were interpolated to 4×4×4 wavevectors, with the long-ranged forces of the Born charges. A mode's diffusivity sums its couplings to the others by the heat flux, and we gave that sum's delta function a Gaussian's standard deviation of 1.3 meV, which is four spacings of the lower half of the modes. The modes have Bose–Einstein statistics, and the structure is frozen at every temperature. Anharmonicity, the long free paths of sound waves, any electrons' heat and a film's interfaces are left out.", "known_error": "It usually reads low, and it failed its check on films. For about 55 bulk oxide glasses at room temperature, it gave a median 0.8 of the measured value, and 0.65 to 1.1 for eight in ten. About a quarter of those were measured as diffusivities, which we multiplied by our own heat capacities. For 19 oxide and nitride films the median was 0.8 too, but that range was 0.5 to 1.6, and it predicted the changes between one laboratory's films no better than assuming none. In–Zn and In–Ga–Zn oxides read 0.45 to 0.75, and no oxide of Hf or Zr could be checked. Other temperatures are nearly unchecked, and the cold values can be much lower still, as Si₃N₄'s was at 100 K.", "cautions": ["Some of these results are doubtful; see the notes after them."], "at_300_k_w_per_m_k": 0.741, "along_x_y_and_z_at_300_k_w_per_m_k": [0.844, 0.651, 0.729], "by_temperature_w_per_m_k": {"100 K": 0.416, "150 K": 0.548, "200 K": 0.635, "250 K": 0.696, "300 K": 0.741, "400 K": 0.803, "500 K": 0.842, "600 K": 0.867}, "notes_on_the_results": {"cautions": ["In this cell, some interpolated modes away from Γ are imaginary, and are left out."]}}, "dielectric_response": {"method": "Perturbation theory in r²SCAN+rVV10 by our DFT code, on a shifted 2×2×2 mesh, with the ions' part from the harmonic modes at Γ. One soft mode can dominate that part in a cell.", "known_error": "These weren't themselves checked against measurements. In 356 oxide cells both constants were a median 2% above those of a method in VASP, whose static constant erred by about 25% against measured oxides. That one was 1.6 to 1.8 times too high for five of nine films with much La or Zr, and only 0.4 to 0.6 of the four highest measured constants, those of Nb₂O₅, SrTa₂O₆, LaLuO₃ and a bismuth borate.", "electronic_dielectric_constant": 2.14, "static_dielectric_constant": 7.54, "mean_born_charges_e": {"B": 2.07, "Na": 1.06, "O": -1.57, "Si": 3.03}}, "run_times": ["r²SCAN+rVV10 relaxation, perturbation theory with a field and Allen–Feldman sums in our DFT code (103 atoms): 504 s on 16 vCPUs (AMD EPYC)."]}